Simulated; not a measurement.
{"formula": "SrRh2Si2", "space_group": "Fddd", "property": "band gap", "method": {"name": "HSE06, without phonons or spin–orbit coupling", "program": "dft", "known_error": "In our tests HSE06 closed several narrow gaps, of up to 0.3 eV, and an optical one of 0.75 eV. A zero can also be false where the real crystal has a lower symmetry."}, "structure": {"origin_choice": 2, "cell": {"a": 6.043, "b": 10.112, "c": 12.563}, "sites": [["Sr", "8a", 0.125, 0.125, 0.125], ["Rh", "16g", 0.125, 0.125, 0.5051], ["Si", "16f", 0.125, 0.444, 0.125]], "relaxed_in": "r²SCAN", "starting_structure": "a calculated one from the Alexandria database"}, "values": {"band_gap_eV": 0.0}, "ground_state": {"method": "r²SCAN", "program": "dft", "energy_above_hull_meV_per_atom": 30, "band_gap_eV": 0.0, "magnetic_order": "none"}, "notes_on_the_results": {"notes": ["The remaining notes are on the crystal's structure and ground state.", "The crystal lies 30 meV per atom above another structure of this formula, one built by analogy with a form of SrRh₂Ge₂, in space group I4/mmm."]}, "run_times": {"this_property": ["HSE06 single point with band energies (10 atoms, 105 k-points, bands at 13 k-points): 24 s on 16 vCPUs (AMD EPYC)."]}}